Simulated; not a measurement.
{"formula": "TlAg2CaF8", "space_group": "P2/m", "property": "magnetic ordering temperature, exchange couplings and magnons", "method": {"name": "r²SCAN linear response, with a classical Monte Carlo", "program": "The DFT code and UppASD 6.0.2"}, "notes": ["These values belong to the calculated collinear order, which may well not be the real one, and another order would have others.", "The spins are turned slightly, with all the electrons free to relax, and the energy is mapped on E = −Σ J e·e over pairs of unit vectors, so a positive J favours parallel spins.", "The Curie–Weiss temperature is much rougher than an ordering temperature, and can have the wrong sign where couplings compete.", "A coupling's neighbours are the number of such pairs that an atom of its first site has, on average.", "The values leave out spin–orbit coupling.", "The remaining notes are on the crystal's structure and ground state.", "Without a U, r²SCAN can turn an insulating oxide or halide with moments into a metal.", "r²SCAN can give a metal moments that are too large, or that the real one lacks, and can choose the wrong order."], "caution": "Some of these results are doubtful; see the notes after them.", "structure": {"cell": {"a": 5.511, "b": 3.977, "c": 7.523, "beta": 93.24}, "sites": [["Tl", "1a", 0, 0, 0], ["Ag", "2n", 0.4994, 0.5, 0.2533], ["Ca", "1c", 0, 0, 0.5], ["F", "2m", 0.2313, 0, 0.25], ["F", "2m", 0.2367, 0, 0.7734], ["F", "2n", 0.2357, 0.5, 0.014], ["F", "2n", 0.2442, 0.5, 0.5122]], "relaxed_in": "r²SCAN", "starting_structure": "a calculated one from the Alexandria database"}, "values": {"curie_temperature_K": 34, "mean_field_temperature_K": 96, "curie_weiss_temperature_K": 96, "model_keeps_the_order": true, "magnon_bandwidth_meV": 196, "spin_wave_stiffness_meV_Å2": 120, "exchange_stiffness_pJ_per_m": 0.29, "mean_spins_with_what_they_induce_μB": {"Ag": 0.5}, "chief_couplings": [{"pair": "Ag–Ag", "distance_Å": 3.71, "neighbours": 1, "J_meV": 16.5}, {"pair": "Ag–Ag", "distance_Å": 3.81, "neighbours": 1, "J_meV": 6.6}, {"pair": "Ag–Ag", "distance_Å": 3.98, "neighbours": 2, "J_meV": 0.47}, {"pair": "Ag–Ag", "distance_Å": 5.51, "neighbours": 4, "J_meV": 0.19}, {"pair": "Ag–Ag", "distance_Å": 7.52, "neighbours": 2, "J_meV": -0.42}]}, "ground_state": {"method": "r²SCAN", "program": "dft", "energy_above_hull_meV_per_atom": 29, "magnetic_order": "ferromagnetic", "kind_of_order_is_decided_in_this_method": false}, "notes_on_the_results": {"notes": ["An oxide or a halide without a gap is often a false metal, whose couplings can be far from the real crystal's.", "In this calculation it is a metal. Divalent silver is like divalent copper, for which KCuF₃ came out over four times too warm, and it has hardly been tested here.", "All of one atom's couplings add up to: Ag +24.7 meV. The model fades them out between 12 and 24 Å, and each sum is of the faded ones, though the chief couplings are given whole.", "In the model this order is stable against every small turn, so no spiral, canting or other order lies lower.", "Moments this small change their size as they turn, which the model leaves out, so the temperatures may be wrong by a factor of two or more.", "The magnons are from linear spin-wave theory without anisotropy. Their stiffness is the geometric mean of three principal values that run from 61 to 450 meV Å². The higher magnons would be broadened by the electrons' spin flips. The model holds these small moments at a fixed size, so its magnons may be far off.", "The response is on a k-mesh of 576 points, with a smearing of 0.1 eV.", "A metal's distant couplings converge slowly. In our test on 142 metals of up to 16 atoms, by the force theorem, a k-mesh 1.5 times as fine, with the couplings faded out by 36 Å, changed the mean-field temperature by a median 1%. It changed those stiffnesses and magnon speeds that we would give as values by a median 3%, and one in ten by over 14%, and it reversed the order's stability against small turns in 9 of the metals.", "The remaining notes are on the crystal's structure and ground state.", "The magnetic order is undecided, since the lowest states are too close to rank with confidence.", "The ground state's Fermi level lies about 0.2 eV above a gap of about 0.3 eV, with 1 electron between them for every 12 atoms, and about 0.2 eV below a gap of about 1.0 eV, with 1 hole between them for every 12 atoms."]}, "run_times": {"this_property": ["r²SCAN single point (12 atoms, 96 k-points, spin-polarised, light settings): 21 s on 4 vCPUs (Intel Xeon).", "r²SCAN single point with exchange couplings (12 atoms, 576 k-points, spin-polarised): 3.5 min on 8 vCPUs (Intel Xeon).", "UppASD, classical Heisenberg Monte Carlo temperature scan with the model's ground state and spin waves (2 spins and 708 couplings per cell, supercells of some thousands of spins): 2.0 min on 2 vCPUs (AMD EPYC).", "Together these used 33 vCPU-minutes."]}}